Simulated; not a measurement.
{"formula": "Ni2PdZn3", "space_group": "P4/mmm", "property": "Bader charges", "method": {"name": "r²SCAN, with Bader's analysis of the density", "program": "our DFT code", "known_error": "In our tests on over 100 crystals, our DFT code's and VASP's mean charges of an element differed by 0.01 e in the median, and by about 0.3 e at most, in perchlorates, where our DFT code's match a calculation with all the electrons."}, "notes": ["Sites are numbered by element in the order of the structure's list, and are given only where an element's atoms differ by 0.05 e or more.", "A Bader charge is not an oxidation state: in a salt it's usually smaller, and in an alloy it also counts how the atoms share the space.", "Our own script averages the atoms' charges, and gives any maximum of the density on a bond between two like atoms of a non-metal or metalloid to those atoms.", "Electrons between the atoms, as in an electride, count as an atom's unless the density has a maximum there."], "structure": {"cell": {"a": 2.786, "c": 9.56}, "sites": [["Ni", "2g", 0, 0, 0.3425], ["Pd", "1a", 0, 0, 0], ["Zn", "1d", 0.5, 0.5, 0.5], ["Zn", "2h", 0.5, 0.5, 0.1833]], "relaxed_in": "r²SCAN", "starting_structure": "a calculated one from the Alexandria database"}, "values": {"mean_charges_e": {"Ni": -0.24, "Pd": -0.44, "Zn": 0.31}, "charges_of_unlike_sites_e": {"Zn1": 0.24, "Zn2": 0.34}, "mean_basin_volumes_Å3": {"Ni": 12.3, "Pd": 16.0, "Zn": 11.2}}, "ground_state": {"method": "r²SCAN", "program": "our DFT code", "energy_above_hull_meV_per_atom": 18, "magnetic_order": "none"}, "run_times": {"this_property": ["Our DFT code, r²SCAN single point with Bader charges (6 atoms, 1,176 k-points): 23 s on 4 vCPUs (AMD EPYC)."]}}